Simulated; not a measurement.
{"formula": "SrCrF5", "space_group": "C2/c", "property": "magnetic ordering temperature, exchange couplings and magnons", "method": {"name": "r²SCAN+U (U = 1 eV on Cr) fit to collinear orders' energies, with a classical Monte Carlo", "program": "The DFT code and UppASD 6.0.2", "known_error": "On oxides and fluorides with a U it was mostly too low, and came within a quarter of the measured ordering temperature for 7 of 9 in our first test but only 1 of 11 in a second, where it gave 0.1 to 2 times the measured one, and it was far too high for a ferromagnetic iodide."}, "notes": ["These values belong to the calculated collinear order, which may well not be the real one, and another order would have others.", "The couplings are from the energies of collinear orders, with the relaxed crystal held. 16 runs were made, in cells of up to 28 atoms. The k-meshes have 24 to 48 points.", "The model leaves out anisotropy, which can hold a collinear order against a small gain.", "The Curie–Weiss temperature is much rougher than an ordering temperature, and can have the wrong sign where couplings compete.", "A coupling's neighbours are the number of such pairs that an atom of its first site has, on average.", "With the same couplings, quantum spins S would have mean-field and Curie–Weiss temperatures (S + 1)/S times as large as these classical ones.", "With a U the couplings and magnons may still be too strong. Classical spins order too low, which can hide that in the temperature.", "The remaining notes are on the crystal's structure and ground state.", "In our tests on five chlorides and bromides, the gap in r²SCAN with a U was up to 1.5 eV too narrow. We have tested no fluoride, whose gap may be several eV too narrow.", "r²SCAN+U can choose the wrong magnetic order, or give one to a crystal that really has none."], "caution": "Some of these results are doubtful; see the notes after them.", "values": {"neel_temperature_K": null, "mean_field_temperature_K": null, "curie_weiss_temperature_K": -10, "model_keeps_the_order": false, "magnon_bandwidth_meV": null, "mean_spins_with_what_they_induce_μB": {"Cr": 3.0}, "chief_couplings": [{"pair": "Cr–Cr", "distance_Å": 3.86, "neighbours": 2, "spins": "opposed", "J_meV": -1.36}, {"pair": "Cr–Cr", "distance_Å": 5.74, "neighbours": 8, "spins": "half opposed", "J_meV": 0.0}, {"pair": "Cr–Cr", "distance_Å": 6.72, "neighbours": 2, "spins": "parallel", "J_meV": 0.0}, {"pair": "Cr–Cr", "distance_Å": 7.72, "neighbours": 2, "spins": "parallel", "J_meV": 0.05}, {"pair": "Cr–Cr", "distance_Å": 7.75, "neighbours": 4, "spins": "opposed", "J_meV": 0.0}]}, "measured": ["Measured on SrCrF5 (phase not stated): Curie-Weiss temperature -18 K (magnetic susceptibility)."], "structure": {"cell": {"a": 9.304, "b": 6.719, "c": 7.722, "beta": 114.6}, "sites": [["Sr", "4e", 0, 0.4531, 0.25], ["Cr", "4a", 0, 0, 0], ["F", "4e", 0, 0.0628, 0.25], ["F", "8f", 0.0124, 0.282, 0.9723], ["F", "8f", 0.2209, 0.0203, 0.613]], "relaxed_in": "r²SCAN+U (U = 1 eV on Cr)", "starting_structure": "a calculated one from the Alexandria database"}, "ground_state": {"method": "r²SCAN+U", "program": "dft", "energy_above_hull_meV_per_atom": 25, "magnetic_order": "antiferromagnetic"}, "notes_on_the_results": {"notes": ["They are fitted to E = −Σ J e·e over pairs of unit vectors, so a positive J favours parallel spins. There are 7 couplings, out to 7.7 Å, which take in those of longer bonds. The fit misses the energies by 0.00 meV per spin, where those energies span 2.7 meV per spin.", "All of one atom's couplings add up to: Cr +2.81 meV. In such a sum each counts as positive where it favours this order. In the model, parallel spins lie 2.7 meV per spin above this order, with the structure held.", "Cooled in UppASD, the model ends in another collinear order, 0.02 meV per spin below this order. That gain is 1.1% of the cooled state's energy. In that state the Cr–Cr pairs at 5.74 Å that are parallel in this order have a mean cosine of −1.00, and the Cr–Cr pairs at 5.74 Å that are opposed in this order have a mean cosine of +1.00.", "In a classical Monte Carlo (UppASD) the cooled state orders at 1.8 K, against 11 K in mean field. Since that state isn't the collinear order that was calculated, neither of its temperatures is given as a value. Its couplings of over a twentieth of the strongest join the spins only into chains. The Monte Carlo's figure then rests on what little holds the order together, and on the shape of the sample that was simulated, so it isn't given as a value. Whether and where the real crystal orders would also depend on quantum fluctuations and on the anisotropy, which is left out.", "The remaining notes are on the crystal's structure and ground state.", "The crystal lies 25 meV per atom above another structure of this formula, one built by analogy with a form of BaCrF₅, in space group P2_12_12_1.", "In rougher runs, whose k-points may differ, another magnetic order has nearly the lowest one's energy, and a gap in r²SCAN+U that is about 0.4 eV narrower."]}, "run_times": {"this_property": ["r²SCAN+U single point, 2 runs (14 atoms, 48 k-points, spin-polarised): 19 to 26 s each on 4 vCPUs (AMD EPYC).", "r²SCAN+U single point, 14 runs (28 atoms, spin-polarised): from 9 s to 16 s (both of those: 24 k-points) on 16 vCPUs (AMD EPYC), summing to 3.0 min.", "UppASD, classical Heisenberg Monte Carlo temperature scan with the model's ground state (2 spins and 18 couplings per cell, supercells of some thousands of spins): 41 s on 16 vCPUs (AMD EPYC).", "Together these used 61 vCPU-minutes."]}}